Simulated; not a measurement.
{"formula": "Ca2PbSnTe4", "space_group": "I4/mmm", "property": "band gap", "method": {"name": "HSE06, without phonons or spin–orbit coupling, but for the values that name the coupling", "program": "dft", "known_error": "In our tests on 56 compounds of Tl, Pb or Bi, HSE06 without spin–orbit coupling missed the measured gap by 0.5 eV on average, and was usually too wide."}, "notes": ["The change that spin–orbit coupling makes to the gap is from HSE06 made self-consistent with it.", "In our tests on 16 gaps under 4 eV, HSE06 with the coupling was 0.2 eV narrower than measured on average, and it can be 1 eV narrower in an ionic crystal.", "Coordinates of k are in the reciprocal axes of the conventional cell.", "The remaining notes are on the crystal's structure and ground state.", "The ground state's two gaps alone don't show whether spin–orbit coupling has inverted the bands."], "caution": "Some of these results are doubtful; see the notes after them.", "values": {"band_gap_eV": 0.72, "gap_type": "direct", "valence_top_at": "zone-boundary point k = (0.5, 0.5, 0)", "conduction_bottom_at": "zone-boundary point k = (0.5, 0.5, 0)", "least_direct_gap_eV": 0.72, "band_gap_with_spin_orbit_eV": 0.0}, "structure": {"cell": {"a": 6.389, "c": 12.794}, "sites": [["Ca", "4d", 0, 0.5, 0.25], ["Pb", "2a", 0, 0, 0], ["Sn", "2b", 0, 0, 0.5], ["Te", "4c", 0, 0.5, 0], ["Te", "4e", 0, 0, 0.2531]], "relaxed_in": "r²SCAN+rVV10", "starting_structure": "a calculated one from the Alexandria database"}, "ground_state": {"method": "r²SCAN+rVV10", "program": "dft", "energy_above_hull_meV_per_atom": 11, "band_gap_eV": 0.59, "band_gap_with_spin_orbit_eV": 0.05, "magnetic_order": "none"}, "notes_on_the_results": {"notes": ["With the coupling, any gap is under 0.05 eV."]}, "run_times": {"this_property": ["HSE06 single point with band energies, 2 runs (8 atoms): 9 s (32 k-points, bands at 2 k-points) and 12 s (75 k-points, bands at 3 k-points) on 16 vCPUs.", "HSE06+SOC single point with band energies (8 atoms, 75 k-points, bands at 2 k-points): 95 s on 32 vCPUs (Intel Xeon).", "Together these used 56 vCPU-minutes."]}}